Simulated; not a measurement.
{"formula": "Li5AlO4", "space_group": "Pmmn", "property": "Bader charges", "method": {"name": "r²SCAN, with Bader's analysis of the density", "program": "our DFT code", "known_error": "In our tests on over 100 crystals, our DFT code's and VASP's mean charges of an element differed by 0.01 e in the median, and by about 0.3 e at most, in perchlorates, where our DFT code's match a calculation with all the electrons."}, "notes": ["A Bader charge is not an oxidation state: in a salt it's usually smaller, and in an alloy it also counts how the atoms share the space.", "Our own script averages the atoms' charges, and gives any maximum of the density on a bond between two like atoms of a non-metal or metalloid to those atoms.", "The remaining notes are on the crystal's structure and ground state.", "A real form can lie above another if it is made at high pressure or temperature. DFT can also misrank two forms, as r²SCAN puts rutile above anatase, and hcp Co above bcc.", "The gap in r²SCAN is typically 20 to 30% too narrow, by our tests."], "structure": {"origin_choice": 2, "cell": {"a": 6.272, "b": 6.386, "c": 4.594}, "sites": [["Li", "2a", 0.25, 0.25, 0.2062], ["Li", "8g", 0.011, 0.5524, 0.2544], ["Al", "2b", 0.25, 0.75, 0.7752], ["O", "4e", 0.25, 0.5173, 0.9847], ["O", "4f", 0.5133, 0.25, 0.4308]], "relaxed_in": "r²SCAN", "starting_structure": "a calculated one from the Materials Project"}, "values": {"mean_charges_e": {"Li": 0.88, "Al": 2.53, "O": -1.74}, "mean_basin_volumes_Å3": {"Li": 3.0, "Al": 3.5, "O": 18.4}}, "ground_state": {"method": "r²SCAN", "program": "our DFT code", "energy_above_hull_meV_per_atom": 6, "magnetic_order": "none"}, "notes_on_the_results": {"notes": ["The remaining notes are on the crystal's structure and ground state.", "The crystal lies 6 meV per atom above another structure of this formula, one from the Materials Project in space group Pbca."]}, "run_times": {"this_property": ["Our DFT code, r²SCAN single point with Bader charges (20 atoms, 200 k-points): 16 s on 4 vCPUs (AMD EPYC)."]}}